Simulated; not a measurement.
{"formula": "MoCr4Ru", "space_group": "F-43m", "property": "relaxed structure and formation energy", "method": {"name": "r²SCAN", "program": "dft", "known_error": "On alloys and other crystals with few anions or none in our tests, it missed measured formation enthalpies by 0.05 eV per atom and volumes by 1.5% on average. Its competing phases and elements may have used any of our builds. Put on one zero, their energies agreed within 0.13 meV per atom in nine of ten, but about one magnetic run in fifty ended in another state."}, "notes": ["A learned potential took the relaxation's first steps, and DFT finished it. No distortion of lower symmetry was looked for, except any that an order of spins or orbitals brings, so the crystal may be unstable against one.", "The hull is built from a list of measured and predicted phases of these elements, in the same method. Most of those were relaxed by a learned potential and then loosely by DFT, which in a few left the potential's cell as it was.", "In our tests the cohesive energies of 22 transition metals missed by 0.4 eV per atom on average, and a compound carries its elements' errors in proportion.", "The states at the Fermi level are averaged over about 0.1 eV.", "The formation energy is relative to bcc Mo, antiferromagnetic bcc Cr and hcp Ru.", "Our list of phases has no other structure of this formula, so none was compared.", "r²SCAN puts the magnetic metals Cr, Fe and Co too low in energy beside many of their compounds, so one that has been made can seem unstable, most of all where that element is among its competing phases. In our tests, the formation energies of CoSb, Co₂P, Zr₂Co, HfCo₂, FeGe, FeSi and Cr₃Si lay about 0.1 to 0.2 eV per atom above measured ones, but those of Pt's alloys with Cr or Fe (CrPt₃, FePt, FePt₃ and Fe₃Pt) lay about as far below."], "structure": {"cell": {"a": 6.695}, "sites": [["Mo", "4a", 0, 0, 0], ["Cr", "16e", 0.6264, 0.6264, 0.6264], ["Ru", "4c", 0.25, 0.25, 0.25]], "relaxed_in": "r²SCAN", "before_relaxation": {"source": "a calculated one from the Alexandria database", "space_group": "F-43m", "cell": {"a": 6.742}, "sites": [["Mo", "4a", 0, 0, 0], ["Cr", "16e", 0.6263, 0.6263, 0.6263], ["Ru", "4c", 0.25, 0.25, 0.25]]}}, "values": {"formation_energy_eV_per_atom": 0.285, "energy_above_hull_meV_per_atom": 297, "cohesive_energy_eV_per_atom": 4.03, "band_gap_eV": 0.0, "states_at_fermi_level_per_eV_per_atom": 0.97, "unenhanced_sommerfeld_coefficient_mJ_per_K2_per_mol_of_atoms": 2.28, "density_g_per_cm3": 8.97, "volume_Å3_per_atom": 12.5, "magnetic_order": "none", "dimensions_of_bonding": 3, "is_polar": false, "nearest_neighbours_Å": {"Cr–Cr": 2.34, "Mo–Cr": 2.77, "Cr–Ru": 2.78}, "neighbours": {"Mo": "12 Cr at 2.77 Å and 4 Ru at 2.90 Å", "Cr": "6 Cr (3 at 2.34 and 3 at 2.39 Å), 3 Mo at 2.77 Å and 3 Ru at 2.78 Å [icosahedron]", "Ru": "12 Cr at 2.78 Å and 4 Mo at 2.90 Å"}, "lowest_mixture_of_other_formulas": [{"formula": "Cr", "share_of_atoms": 0.667}, {"formula": "MoRu3", "space_group": "P6_3/mmc", "share_of_atoms": 0.222, "formation_energy_eV_per_atom": -0.05, "structure_is_from": "the Materials Project"}, {"formula": "Mo", "share_of_atoms": 0.111}], "energy_above_that_mixture_meV_per_atom": 297}, "notes_on_the_results": {"notes": ["No lower state came from starting with parallel or opposed spins."]}, "run_times": {"relaxation_and_ground_state": ["The learned potential PET-OMat, first guess at the structure, which DFT may not use (6 atoms): 10 s on 4 vCPUs (AMD EPYC).", "r²SCAN single point, 25 runs: from 5 s (6 atoms, 432 k-points, light settings) to 54 s (12 atoms, 216 k-points, spin-polarised, light settings) on 4 vCPUs, summing to 8.1 min.", "r²SCAN relaxation, 2 runs (6 atoms, 8×8×8 k-mesh): 9 s (4 steps) and 19 s (6 steps) on 4 vCPUs (Intel Xeon).", "r²SCAN relaxation, 5 runs: from 8 s (12 atoms, 256 k-points, 4 steps) to 34 s (12 atoms, 216 k-points, spin-polarised, 9 steps) on 16 vCPUs (AMD EPYC), summing to 1.9 min.", "r²SCAN single point with band energies (6 atoms, 9×9×9 k-mesh, bands at 108 k-points): 12 s on 4 vCPUs (Intel Xeon).", "Together these used 67 vCPU-minutes."]}}